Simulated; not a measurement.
{"formula": "CuAu8Sn2", "space_group": "Immm", "property": "orbital make-up of the electronic states", "method": {"name": "r²SCAN, with Löwdin's projections of the states", "program": "our DFT code", "known_error": "In our tests on 61 crystals, our DFT code and VASP agreed within 0.05 eV on a centre and 1 point on a share nine times in ten, but another choice of orbitals often changes a share by 10 to 60% of itself, and typically moves a centre by 0.1 eV, or by 0.3 for an early metal's d and 0.7 for a metal's p."}, "notes": ["Our DFT code projects the states on free atoms' orbitals, made orthogonal by Löwdin's method, and our own script averages over energy, so counts and shares are approximate.", "A shell's centre is the mean energy of the middle 80% of its filled states, over all its element's atoms, and its marks are the means around their 10% and 90% points. Its count includes its share of the bonds, so a formally empty shell has one too.", "Energies are from the Fermi level, and states are counted down to −12 eV, or −17 for Sn 5s and Sn 5p. A shell may have gaps between its marks, so its centre is a mean and needn't be a level. Weight in a distant band can pull a mark far out, and the centre too.", "Densities of states are of both spins, and are converged to about 5%, except beside narrow peaks and in dips. Those at the Fermi level are averaged over about 0.1 eV, so beside a steep edge they take in its tail.", "These states are calculated without spin–orbit coupling, which would split Au 5d and Sn 5p."], "caution": "Some of these results are doubtful; see the notes after them.", "values": {"filled_shells": {"Cu 3d": {"electrons_per_atom": 9.8, "centre_eV": -2.42, "lower_mark_eV": -4.5, "upper_mark_eV": -1.7}, "Au 5d": {"electrons_per_atom": 9.7, "centre_eV": -4.54, "lower_mark_eV": -6.3, "upper_mark_eV": -2.7}, "Sn 5s": {"electrons_per_atom": 1.7, "centre_eV": -7.16, "lower_mark_eV": -9.8, "upper_mark_eV": -1.2}, "Sn 5p": {"electrons_per_atom": 2.7, "centre_eV": -3.91, "lower_mark_eV": -7.1, "upper_mark_eV": -0.6}}, "states_at_the_fermi_level_per_eV_per_atom": 0.3, "mean_states_per_eV_per_atom_in_ranges_from_the_fermi_level": {"−1.5 to 0 eV": 0.38, "−0.3 to 0 eV": 0.33, "0 to 0.3 eV": 0.25, "0 to 1.5 eV": 0.29}, "shares_at_the_fermi_level_percent": {"Sn 5p": 27, "Au 5d": 21, "Sn 5s": 7, "Cu 3d": 3, "the rest": 41}, "states_at_the_fermi_level_per_eV_per_atom_of_its_element": {"Cu 3d": 0.1, "Au 5d": 0.088, "Sn 5s": 0.12, "Sn 5p": 0.46}}, "structure": {"cell": {"a": 4.253, "b": 7.639, "c": 12.829}, "sites": [["Cu", "2a", 0, 0, 0], ["Au", "4h", 0, 0.2875, 0.5], ["Au", "4j", 0.5, 0, 0.1915], ["Au", "8l", 0, 0.2421, 0.1473], ["Sn", "4i", 0, 0, 0.3538]], "relaxed_in": "r²SCAN", "starting_structure": "a calculated one from the Alexandria database"}, "ground_state": {"method": "r²SCAN", "program": "our DFT code", "energy_above_hull_meV_per_atom": 41, "magnetic_order": "none"}, "notes_on_the_results": {"notes": ["Within 1.5 eV of the Fermi level the density of states, per eV and atom and averaged over about 0.1 eV, is highest (0.44) at −1.35 eV. Within 1.5 eV of the Fermi level it is lowest (0.24) at +0.20 eV.", "The rest of the states lies in shells that aren't named, such as most elements' outer s, or in no orbital, as between the atoms. At the Fermi level it is so large that the named shells are a poor description. Most metals' empty p shells aren't projected on, so their neighbours' counts and shares take in part of that weight."]}, "run_times": {"this_property": ["Our DFT code, r²SCAN single point with density of states (11 atoms, 9×9×9 k-mesh, 16×16×16 k-mesh for the density of states): 87 s on 16 vCPUs (AMD EPYC)."]}}